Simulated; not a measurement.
{"defect": "interstitial O", "place": "1.7 Å from the electrode's outer plane at interface 1", "stack": "monoclinic HfO₂(010) between TiN(001) electrodes with 3.7 more O per nm²", "series": ["Interstitial O, in a stack of monoclinic HfO₂(010) between TiN(001) electrodes with 3.7 more O per nm², by its depth", "Interstitial O at the interface, for monoclinic HfO₂ between electrodes, by the electrode", "Interstitials at interface 1, in a stack of monoclinic HfO₂(010) between TiN(001) electrodes with 3.7 more O per nm², by the element"], "model": "The clean cell has 296 atoms and an area of 107 Å², with sides of 10.6 and 10.7 Å. It repeats the electrode and the oxide with no vacuum, so it's a shorted capacitor with two interfaces, whose outer planes of metal are 21.8 Å apart. The electrode is 5 atomic planes of rock-salt TiN(001). It's strained by +2.5% and −3.0% in the plane, to fit the oxide, which has r²SCAN's lattice. The oxide has 4 O atoms beyond its formula for each interface. From interface 1 to 2, its planes of 8 cations have 12, 16, 16, 16, 16, 16, 16 and 12 O atoms before, between and after them. The learned potential PET-MAD annealed its faces from 2200 K, with springs that kept the electrode whole and the layers from mixing. r²SCAN took the lowest of 3 such stacks, tried 14 local disturbances on it (none of the last round lowered it by over 0.06 eV), and relaxed its atoms and period. It is one model, and a real interface has many structures. ", "method": "Plane-wave PAW DFT, with waves that fade out about a cutoff of 510 eV and end at 561, a shifted 2×2×1 k-mesh and 0.2 eV of Gaussian smearing, extrapolated to none. The meta-GGA r²SCAN relaxed all the atoms. The screened hybrid HSE06, the meta-GGA LAK and the GGA PBEsol are single points on its structures. Each functional's last run had a search for lower electronic states, and a free spin unless a note says otherwise. A hybrid gives the oxide the widest gap of these, and is the least suited to the metal. The learned potential PET-MAD tried it in 14 voids of this region, and relaxed 29 more starts around the best. r²SCAN relaxed 5 of the resulting forms. Before r²SCAN's lowest form was chosen, another learned potential relaxed 64 distortions of the best so far, and r²SCAN relaxed 1 of the new forms that it gave. The lattice is the clean stack's. Every formation energy includes r²SCAN's step to a 4×4×1 mesh, which is −0.08 eV. The oxide's band edges are its bulk's in the same functional, lined up by the potential at its inner atoms. The cell is neutral, so any charge on the defect comes from the electrodes, whose Fermi level sets it. Every value is for this cell's 9.4 × 10¹³ defects per cm², with no correction to a lone defect. Inside the oxide that density favours smaller charges, lowers a positive defect's levels and raises a negative one's. No value has vibrations or temperature.", "known_errors": "Against 10 measured barriers for electrons, in stacks with stoichiometric interfaces, HSE06 was 1.34 eV off on average (42% of their size), mostly too low. That failed our check, as it did no better between like cases than predicting no change. Against 8 measured barriers for electrons, in stacks with oxidised interfaces, HSE06 was 0.80 eV off on average (25% of their size), mostly too low. That failed our check, as it did no better between like cases than predicting no change. A defect's shift of the barrier had the measured sign in 9 of 9 cases in HSE06, as a median over sites, though 7 of those medians were under 0.1 eV. No formation energy or size of a shift was checked. Where this model's barriers differ from a real gate's, a defect inside the oxide can take another charge there, and its energy differs by about its charge times that. In r²SCAN, doubling the cell's area (at one k-point) lowered the formation energies of charged defects inside the oxide by 0.07 to 0.21 eV in HfO₂ (four cases, averaging 3.5% of their mean size) and by 0.4 to 0.5 eV in SiO₂ (three, 23%). It moved two in amorphous Al₂O₃ by −0.1 and +0.7 eV, the second of which had rebuilt the small cell's glass, and two at an interface by up to 0.06 eV. A harder search, from other random starts, agreed within 0.02 eV in 22 of 23 sampled cases, and lowered one O vacancy in a glass by 1.4 eV (23%). Both used only PET-MAD. Further starts from another learned potential lowered 5 of 50 cases by over 0.1 eV, by a median of 0.4 eV (19%) and up to 4.8, and the method says whether this case had those. No search annealed, so a lower form can still be missed, above all in a glass.", "notes": ["The barrier's shift is this form's, and not the defect's in general. In r²SCAN another form, in which no atom has left its site, is 1.04 eV higher, and at this cell's density shifts it by +0.23 eV instead of +0.02."], "conventions": "A formation energy exchanges atoms with O₂ molecules. Edges and peaks count from the Fermi level, and the near atoms' places from the defect, with z rising through the oxide from interface 1 to 2. The barrier runs from the Fermi level to the oxide's conduction edge. The bands' shift fades towards a far electrode because the two are shorted. The barrier's shift follows that of the bands back to the nearer interface, and a positive one raises the electrode's effective work function. A peak is one in the density of Kohn–Sham states on the oxide's atoms near the defect, between −5 and +2.8 eV, and isn't a charge transition level. An orbital of both spins that lay wholly on those atoms would count as two states.", "formation_energy_eV": {"HSE06": -2.15, "LAK": -2.27, "r²SCAN": -2.32, "PBEsol": -2.05}, "electron_barrier_of_the_clean_interface_eV": {"HSE06": 1.96, "LAK": 1.81, "r²SCAN": 1.71, "PBEsol": 1.47}, "shift_of_that_barrier_eV": {"HSE06": 0.06, "LAK": 0.02, "r²SCAN": 0.02, "PBEsol": 0.0}, "agreement_of_the_functionals": {"formation_energy": "the same sign in all, with a spread of 0.27 eV, or 12% of its mean size", "shift_of_the_barrier": "within 0.02 eV of zero in some, with a spread of 0.06 eV"}, "relaxed_structure": {"r²SCAN": {"bonds_angstrom": {"O297": {"Ti111": 1.94, "Hf132": 1.99, "Ti110": 2.03}}, "new_bonds_between_host_atoms_angstrom": {"Ti112–O128": 2.43, "O122–Hf131": 2.14, "O126–Hf130": 2.31}, "broken_bonds_angstrom": {"O122–Hf132": 3.4}, "largest_move_of_a_host_atom_angstrom": {"within 5 Å": 0.96, "beyond": 0.29}, "near_atoms_angstrom": {"O297": [0.0, 0.0, 0.0], "Ti111": [-1.06, -0.73, -1.44], "Hf132": [-1.3, 0.66, 1.35], "Ti110": [1.27, 0.9, -1.3], "O122": [1.89, 1.36, 0.41], "O128": [-2.21, -1.01, 0.25], "N106": [1.1, -1.13, -1.89], "N99": [-0.67, 1.5, -1.86], "O144": [0.03, 1.72, 2.55], "O140": [-1.43, -0.83, 2.67], "O125": [-2.61, 1.88, 0.26], "O127": [3.03, -1.13, 0.18], "O152": [1.23, -0.95, 2.92], "O123": [1.06, -3.24, 0.27], "N107": [-1.29, -2.78, -1.74], "Hf135": [2.26, -2.18, 1.73], "N100": [-3.06, -0.21, -1.89]}}}, "other_minima_without_the_electronic_search": {"r²SCAN": [{"eV_higher": 0.36, "bonded_to": "two Hf and one Ti"}, {"eV_higher": 1.04, "bonded_to": "two Hf and one Ti"}]}, "electrons": {"HSE06": {"oxide_edges_nearest_the_defect_in_the_clean_stack_eV": {"valence": -3.72, "conduction": 1.96}, "those_edges_as_the_layer_of_defects_shifts_them_eV": {"valence": -3.68, "conduction": 2.01}, "peaks_that_it_adds_in_that_gap": [{"eV": -3.26, "state": "filled", "states_on_the_near_atoms": 1.5, "mostly_on": ["O122", "O297", "O128"]}], "bader_electrons_gained_by_the_electrode": -1.06, "bader_charges": {"O297": -1.23, "Ti111": 2.12, "Hf132": 2.75, "Ti110": 2.2}, "their_changes_from_the_clean_stack": {"Ti111": 0.04, "Hf132": -0.01, "Ti110": 0.09}, "spin_on_the_near_atoms_muB": 0.0, "shift_of_the_oxide's_bands_eV_by_distance_from_that_interface": {"5 Å": 0.07, "8 Å": 0.03, "11 Å": 0.03, "14 Å": 0.02, "18 Å": 0.01}}, "LAK": {"oxide_edges_nearest_the_defect_in_the_clean_stack_eV": {"valence": -2.99, "conduction": 1.81}, "those_edges_as_the_layer_of_defects_shifts_them_eV": {"valence": -2.99, "conduction": 1.81}, "peaks_that_it_adds_in_that_gap": [{"eV": -2.58, "state": "filled", "states_on_the_near_atoms": 1.5, "mostly_on": ["O122", "O297", "O128"]}], "bader_electrons_gained_by_the_electrode": -1.03, "bader_charges": {"O297": -1.22, "Ti111": 2.12, "Hf132": 2.75, "Ti110": 2.18}, "their_changes_from_the_clean_stack": {"Ti111": 0.03, "Hf132": 0.0, "Ti110": 0.07}, "spin_on_the_near_atoms_muB": 0.0, "shift_of_the_oxide's_bands_eV_by_distance_from_that_interface": {"5 Å": 0.03, "8 Å": 0.0, "11 Å": 0.01, "14 Å": 0.0, "18 Å": -0.01}}, "r²SCAN": {"oxide_edges_nearest_the_defect_in_the_clean_stack_eV": {"valence": -2.87, "conduction": 1.71}, "those_edges_as_the_layer_of_defects_shifts_them_eV": {"valence": -2.87, "conduction": 1.71}, "peaks_that_it_adds_in_that_gap": [{"eV": -2.47, "state": "filled", "states_on_the_near_atoms": 1.4, "mostly_on": ["O122", "O297", "O128"]}], "bader_electrons_gained_by_the_electrode": -1.01, "bader_charges": {"O297": -1.19, "Ti111": 2.06, "Hf132": 2.7, "Ti110": 2.12}, "their_changes_from_the_clean_stack": {"Ti111": 0.03, "Hf132": 0.0, "Ti110": 0.08}, "spin_on_the_near_atoms_muB": 0.0, "shift_of_the_oxide's_bands_eV_by_distance_from_that_interface": {"5 Å": 0.03, "8 Å": 0.0, "11 Å": 0.01, "14 Å": 0.0, "18 Å": -0.01}}, "PBEsol": {"oxide_edges_nearest_the_defect_in_the_clean_stack_eV": {"valence": -2.5, "conduction": 1.47}, "those_edges_as_the_layer_of_defects_shifts_them_eV": {"valence": -2.51, "conduction": 1.47}, "peaks_that_it_adds_in_that_gap": [{"eV": -2.13, "state": "filled", "states_on_the_near_atoms": 1.4, "mostly_on": ["O122", "O297", "O128"]}], "bader_electrons_gained_by_the_electrode": -0.96, "bader_charges": {"O297": -1.14, "Ti111": 1.96, "Hf132": 2.59, "Ti110": 2.02}, "their_changes_from_the_clean_stack": {"Ti111": 0.04, "Hf132": 0.0, "Ti110": 0.08}, "spin_on_the_near_atoms_muB": 0.0, "shift_of_the_oxide's_bands_eV_by_distance_from_that_interface": {"5 Å": 0.03, "8 Å": -0.01, "11 Å": 0.0, "14 Å": -0.01, "18 Å": -0.01}}}, "run_times": ["survey of an interstitial's places with the learned potential PET-MAD (297 atoms): 239 s on 16 vCPUs (AMD EPYC).", "search of the defect's forms with the learned potential PET-MAD (297 atoms): 661 s on 16 vCPUs (AMD EPYC).", "relaxation with r²SCAN, 8 runs (296 to 297 atoms): 136 to 667 s each on 16 vCPUs (AMD EPYC).", "single point with r²SCAN, 4 runs (296 to 297 atoms): 256 to 993 s each on 32 vCPUs (AMD EPYC).", "relaxations with a learned potential, and not DFT (297 atoms): 16 s on one shared H100.", "single point with HSE06 (296 atoms): 221 s on one H100.", "single point with HSE06 (297 atoms): 423 s on one H200.", "single point with LAK, 2 runs (296 to 297 atoms): 731 to 909 s each on 32 vCPUs (AMD EPYC).", "single point with PBEsol, 2 runs (296 to 297 atoms): 474 to 629 s each on 32 vCPUs (AMD EPYC)."]}